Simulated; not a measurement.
{"formula": "Ba2Lu2O5", "space_group": "P4/mmm", "property": "Seebeck coefficient against doping and temperature", "of": {"carriers": "electrons"}, "method": {"name": "Boltzmann equation at a constant relaxation time, on r²SCAN's bands with spin–orbit coupling", "program": "The DFT code and BoltzTraP2 26.3.1", "known_error": "In our only tests with gaps over 1 eV in r²SCAN, on three oxides and TiCoSb, whose gaps reach 2.2 eV, it fell short of all 14 measured coefficients, typically by a third. Our checks add no k-points between the lines that a note describes, so a value can occasionally be off by several times what they show, above all where many bands cross near an edge, as in a supercell."}, "notes": ["Each mass is that of one parabolic band with as many electrons and the same conductivity or Seebeck coefficient.", "The values without an axis are for grains of all orientations side by side.", "While one sign of carrier conducts, the coefficient depends on how the relaxation time changes with energy, and not on its length. The second set of values has scattering in proportion to the density of states, which in doped crystals missed measurements by more, nearly always falling short, and sometimes had the wrong sign.", "The highest power factor is sought among the dopings of 10¹⁷ to 10²¹ per cm³ that give the coefficient the carriers' own sign, and leave the Fermi level within 0.5 eV of the gap.", "Doping only moves the Fermi level in the static crystal's bands, which is crude at 10²¹ per cm³. Phonon drag and polarons are left out, and whether the crystal can be so doped or so heated isn't calculated.", "The remaining notes are on the crystal's structure and ground state.", "The gap in r²SCAN is typically 20 to 30% too narrow, by our tests."], "caution": "The crystal's structure or ground state is in some doubt; see the notes after the results.", "values": {"net_doping_per_cm3": [1e+18, 1e+19, 1e+20, 1e+21], "seebeck_coefficient_microvolt_per_K": {"300 K": [-446, -253, -92, -22], "600 K": [-537, -340, -158, -45], "900 K": [-591, -394, -205, -68]}, "seebeck_coefficient_with_scattering_by_density_of_states_microvolt_per_K": {"300 K": [-400, -209, -61, -13], "600 K": [-487, -291, -113, -21], "900 K": [-537, -340, -153, -33]}, "seebeck_coefficient_by_axis_microvolt_per_K": {"a": {"300 K": [-448, -254, -94, -28], "600 K": [-542, -345, -164, -53], "900 K": [-600, -402, -214, -77]}, "c": {"300 K": [-443, -249, -87, 0], "600 K": [-528, -331, -147, -12], "900 K": [-574, -376, -184, -33]}}, "conductivity_over_relaxation_time_1e18_per_ohm_m_s": {"300 K": [0.04, 0.39, 3.8, 28], "600 K": [0.038, 0.38, 3.6, 28], "900 K": [0.036, 0.36, 3.5, 27]}, "conductivity_over_relaxation_time_by_axis_1e18_per_ohm_m_s": {"a": {"300 K": [0.038, 0.37, 3.7, 33], "600 K": [0.037, 0.37, 3.6, 33], "900 K": [0.036, 0.36, 3.5, 32]}, "c": {"300 K": [0.044, 0.44, 4.0, 18], "600 K": [0.04, 0.4, 3.7, 17], "900 K": [0.036, 0.36, 3.3, 17]}}, "fermi_level_above_the_conduction_band_bottom_eV": {"300 K": [-0.07, 0.0, 0.1, 0.44], "600 K": [-0.19, -0.07, 0.08, 0.43], "900 K": [-0.34, -0.16, 0.05, 0.42]}, "conductivity_mass_in_electron_masses": {"300 K": [0.71, 0.71, 0.74, 1.0], "600 K": [0.74, 0.75, 0.77, 1.0], "900 K": [0.79, 0.79, 0.81, 1.0]}, "seebeck_mass_in_electron_masses": {"300 K": [0.69, 0.69, 0.7, 0.73], "600 K": [0.7, 0.7, 0.71, 0.75], "900 K": [0.71, 0.71, 0.72, 0.77]}, "highest_power_factor_over_relaxation_time_1e10_W_per_m_K2_s": {"300 K": 3.4, "600 K": 9.2, "900 K": 16}, "doping_at_that_power_factor_per_cm3": {"300 K": 5e+19, "600 K": 1e+20, "900 K": 2e+20}, "seebeck_coefficient_at_that_power_factor_microvolt_per_K": {"300 K": -132, "600 K": -137, "900 K": -142}, "gap_of_these_bands_eV": 2.18}, "structure": {"cell": {"a": 4.307, "c": 8.331}, "sites": [["Ba", "1a", 0, 0, 0], ["Ba", "1b", 0, 0, 0.5], ["Lu", "2h", 0.5, 0.5, 0.2465], ["O", "1c", 0.5, 0.5, 0], ["O", "4i", 0, 0.5, 0.2869]], "relaxed_in": "r²SCAN", "starting_structure": "a calculated one from the Open Quantum Materials Database"}, "ground_state": {"method": "r²SCAN", "program": "dft", "energy_above_hull_meV_per_atom": 68, "magnetic_order": "none"}, "notes_on_the_results": {"notes": ["The bands have a gap of 2.18 eV, against a gap of 2.36 eV without spin–orbit coupling.", "Within 0.3 eV of their bottom, the conduction bands have minima at M (one valley). Valleys with a barrier of under 15 meV between them count as one. Where two bands cross, the interpolation can make the crossing look like a valley.", "The sums count the calculated bands' states within 1.2 eV of the band edges, with BoltzTraP2's limit on the Fermi function's argument (fd._FD_XMAX) set to 60. For the second set, our script finds the mean squared velocity at each energy in bins of 0.005 meV, on up to eight randomly shifted k-meshes.", "BoltzTraP2 interpolated the bands from 272 k-points that symmetry leaves distinct, and misses further points near the edges by about 1 meV. The crystal's lattice planes lie up to 8.3 Å apart, so each k-point near a band edge was put on a line of 12 across the zone, at right angles to those planes. As a check, the sums were repeated with lines of half as many, and with a Fourier series that is smoother from one line to the next, each time with other random shifts. That changes the given tables of Seebeck coefficients and conductivities by 1% or less, with a coefficient's size taken as at least 86 μV/K and at most 500.", "The remaining notes are on the crystal's structure and ground state.", "Another structure of this formula, one built by analogy in space group Pbam, lies 38 meV per atom below the crystal."]}, "run_times": {"this_property": ["r²SCAN+SOC single point with band energies, 2 runs (9 atoms, 64 k-points): 11 s (bands at 40 k-points) and 19 s (bands at 99 k-points) on 16 vCPUs (AMD EPYC).", "r²SCAN+SOC single point with band energies (9 atoms, 64 k-points, bands at 3 k-points): 16 s on 4 vCPUs (AMD EPYC).", "r²SCAN+SOC single point with band energies (9 atoms, 64 k-points, bands at 176 k-points): 2.2 min on 4 vCPUs (Intel Xeon).", "BoltzTraP2, band interpolation and Boltzmann transport, 3 runs (9 atoms, 11 bands): from 19 s (151 irreducible k-points) to 28 s (272 irreducible k-points) on 4 vCPUs (AMD EPYC), summing to 70 s.", "BoltzTraP2, band interpolation and search for valleys (9 atoms, 11 bands, 102 irreducible k-points): 2 s on 4 vCPUs (AMD EPYC).", "Together these used 23 vCPU-minutes."]}}